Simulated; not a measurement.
{"formula": "PaOCl2", "space_group": "Pbam", "property": "lattice thermal conductivity", "of": {"temperature_K": 600}, "method": {"name": "the phonons' Boltzmann equation with three-phonon, four-phonon and isotope scattering but none by spins, and wave-like tunnelling between branches, on forces from r²SCAN", "program": "The DFT code, phono3py 4.13 and FourPhonon 1.3, with our own scripts for the force constants", "known_error": "In our tests near 300 K, some in PBEsol, crystals that were too anharmonic for this method or had imaginary modes came out at 0.3 to 4 times the measured value."}, "notes": ["The crystal is taken as perfectly ordered, and any mixing of its elements on one kind of site, as in a solid solution, would usually lower the conductivity, and greatly if their masses differ widely.", "The forces are those of the antiferromagnetic state that was calculated, at 0 K. Heat that the spins carry is left out, and so is their scattering of phonons. That scattering would lower the lattice's part, above all where the spins are disordered. In our test at 300 K, MnF₂, MnO and MnTe, and NiO and Fe₂O₃ with a U, came out at 0.7 to 1.4 times their measured conductivities, but Cr₂O₃ at 3.4 times.", "An element's sites are numbered in the order in which the structure lists them.", "Pa is taken as one isotope, and the defects that radioactive decay leaves in a real crystal, which lower its conductivity, are left out.", "Wavevectors q are in the reciprocal axes of the conventional cell.", "The vibrations are calculated without spin–orbit coupling, which can shift them with such heavy atoms.", "The remaining notes are on the crystal's structure and ground state.", "Few compounds of Pa have been made, so a missing competing phase is likelier than usual.", "A partly filled 5f shell has several states in r²SCAN, and a calculation can end in one that is up to 0.1 eV per atom above the lowest, with another gap and another ranking of the magnetic orders.", "r²SCAN puts the filled 5f levels of protactinium too high and the empty ones too low, so the real gap may be much wider than r²SCAN's, as it was by 1.5 to 2 eV in our tests of three dioxides.", "With spin–orbit coupling a gap in r²SCAN is usually too narrow, so it needn't be nearer the real one than the gap without.", "r²SCAN can choose the wrong magnetic order, or give one to a crystal that really has none."], "caution": "Some of these results are doubtful; see the notes after them.", "structure": {"cell": {"a": 15.507, "b": 18.087, "c": 4.01}, "sites": [["Pa", "4g", 0.1672, 0.2521, 0], ["Pa", "4g", 0.2166, 0.0285, 0], ["Pa", "4h", 0.1564, 0.6658, 0.5], ["O", "4g", 0.2379, 0.6509, 0], ["O", "4h", 0.2216, 0.2397, 0.5], ["O", "4h", 0.2281, 0.5581, 0.5], ["Cl", "4g", 0.0649, 0.5852, 0], ["Cl", "4g", 0.0737, 0.119, 0], ["Cl", "4g", 0.1355, 0.783, 0], ["Cl", "4g", 0.1754, 0.4054, 0], ["Cl", "4h", 0.0359, 0.2817, 0.5], ["Cl", "4h", 0.1208, 0.9568, 0.5]], "relaxed_in": "r²SCAN", "starting_structure": "a calculated one from the Materials Project"}, "values": {"conductivity_W_per_m_K": null}, "ground_state": {"method": "r²SCAN", "program": "dft", "energy_above_hull_meV_per_atom": 0, "magnetic_order": "antiferromagnetic"}, "notes_on_the_results": {"notes": ["The conductivity isn't settled, since at 600 K the calculated widths of its phonons are on average 13.2% of their frequencies, and we trust this perturbation theory only up to 8%. The fitted force constants give no imaginary phonon.", "The solution itself came to 0.59 W/(m K), as a mean over directions. That and the figures below may be far off, and count as no values. In our tests, crystals that were too anharmonic mostly came out at 0.4 to 0.9 times their measured conductivities, but CuI at 4 times. The force constants were fitted to the forces in 34 randomly displaced supercells, with Born charges found by perturbation theory with PBEsol+U, on the crystal as relaxed in that, with a U of 4 eV on Pa.", "By direction, the solution came to 0.32 W/(m K) along a, 0.36 along b and 1.09 along c.", "The heat capacity is 1.72 MJ/(m³ K). In displacements as large as classical thermal motion's, the cubic forces are 24% of the harmonic ones. The strongest bonds set that figure, which says little of a loosely held atom. Over all the modes, most of which carry little heat, the phonons' widths are on average 13.2% of their frequencies. Four-phonon collisions make 15% of the scattering of those that carry the heat.", "Half of the heat is carried by phonons below 40 cm⁻¹, and nine tenths below 386, in a spectrum that reaches 577. Half is carried by free paths of over 2.0 nm, in modes that hold 2.6% of the heat capacity. Half is carried by phonons that are faster than 1.5 km/s, and half by those that live longer than 1.5 ps. These medians follow whichever modes still carry the heat, so more scattering can raise them. Those figures are of the mean over directions. In the worst one, half of the heat is carried by modes that hold 0.07% of the heat capacity, and the carriers' velocities have a median component that way of 1.2 km/s, and their lifetimes a median of 9.8 ps. In the best, those are 2.7%, 1.6 km/s and 0.94 ps.", "By frequency, in steps of 100 cm⁻¹ from zero, the shares of the heat are 69, 9, 3, 10, 4 and 5%. By branch, counted from the lowest at each wavevector, the first 6 carry 12, 10, 4, 2, 3 and 3%, and the other 138 together 65%.", "These are the 8 modes with the largest shares of the heat on this mesh of 99 wavevectors, each with its number of equivalent wavevectors, its frequency, speed and lifetime, and their joint share: branch 1 at q = (1/3, 1/3, 0), ×4, 14 cm⁻¹, 1.5 km/s, 18 ps, 3.4%; branch 2 at q = (1/3, 0, 0), ×2, 12 cm⁻¹, 1.5 km/s, 22 ps, 2.8%; branch 9 at q = (0, 1/3, 1/11), ×4, 35 cm⁻¹, 3.2 km/s, 2.6 ps, 2.4%; branch 1 at q = (1/3, 0, 1/11), ×4, 15 cm⁻¹, 1.6 km/s, 9.8 ps, 2.2%; branch 2 at q = (0, 1/3, 0), ×2, 7 cm⁻¹, 1.2 km/s, 32 ps, 2.1%; branch 2 at q = (0, 0, 1/11), ×2, 12 cm⁻¹, 1.7 km/s, 11 ps, 1.8%; branch 11 at q = (1/3, 0, 1/11), ×4, 37 cm⁻¹, 2.8 km/s, 2.1 ps, 1.5%; branch 1 at q = (1/3, 0, 0), ×2, 10 cm⁻¹, 1.2 km/s, 16 ps, 1.3%. The modes nearest Γ also stand for the longer waves that the mesh misses, so their shares, and those of the lowest frequencies, depend on the mesh. The four-phonon rates are sampled at random, so the lifetime and share of a mode that is scattered mostly that way can be far off.", "It would be 10% higher without four-phonon scattering, the same with one isotope of each element, and 2% lower by relaxation times, which treat every collision as resisting the flow. Tunnelling between modes gives 53% of it, or 0.31 W/(m K), which is left out of the shares of the heat above. Our own correction for the longest sound waves, which phono3py's mesh samples poorly, gives 5% of the conductivity. In grains of 100 nm, whose walls scatter every phonon, it is 0.57 W/(m K), or 97% as much. That includes 0.31 W/(m K) of tunnelling, which was calculated again with the walls' scattering added to the modes' widths. Of the heat in those grains, tunnelling aside, half is carried below 41 cm⁻¹ and nine tenths below 399, and the lowest three branches carry 23%. With tunnelling, the conductivity within such a grain is 0.30 W/(m K) along a, 0.35 along b and 1.07 along c. Tunnelling isn't calculated again for the mean values without four-phonon scattering and with one isotope of each element, but is held at 0.31 W/(m K).", "By the fitted force constants, the lowest optical mode at Γ is 18 cm⁻¹, moving the atoms mostly along c, with 78% of its kinetic energy on Pa (29% on Pa3 and 25% on Pa2) and 17% on Cl; and the lowest mode of the waves that double the cell, at q = (0, 1/2, 0), is 11 cm⁻¹, moving the atoms mostly along a, with 74% of its kinetic energy on Pa (26% on Pa2 and 24% on Pa1) and 21% on Cl. Under 40 cm⁻¹ the fit can be off by tens of cm⁻¹, and can hide a weak instability. A mode can be low because its atoms are heavy, so these shares needn't show which atom is held most loosely.", "At 600 K its phonons are strongly damped. Heat then also shifts their frequencies, which is left out, and can change the value by a third or more.", "Its stability wasn't tested further by a spectrum from frozen waves.", "The remaining notes are on the crystal's structure and ground state.", "The ground state's moments on protactinium are the spins alone, without the orbital moments that spin–orbit coupling brings. The real moments on protactinium, and their order, may be quite different, or they may vanish.", "The ground state's band edges weren't searched for again with spin–orbit coupling, so its gap with that may be too wide."]}, "run_times": {"this_property": ["Drawing of randomly displaced supercells: 3 s on 4 vCPUs (Intel Xeon).", "r²SCAN single point, 20 runs (spin-polarised): from 27 min to 87 min (both of those: 192 atoms, 2×2×2 k-mesh) on 32 vCPUs (Intel Xeon), summing to 21 h.", "r²SCAN single point, 19 runs (spin-polarised): from 11 min (144 atoms, 2×2×2 k-mesh) to 1.9 h (144 atoms, 18 k-points) on 16 vCPUs, summing to 15 h.", "r²SCAN single point, with its SCF unconverged, 2 runs (240 atoms, 2×2×2 k-mesh, spin-polarised): 2.2 to 6.6 h each on 32 vCPUs (Intel Xeon).", "r²SCAN single point, out of memory (240 atoms, 2×2×2 k-mesh, spin-polarised): 5 s on 32 vCPUs (Intel Xeon).", "PBEsol+U single point, 2 runs (48 atoms, spin-polarised): 6.3 min (40 k-points) and 18 min (8 k-points) on 16 vCPUs.", "PBEsol+U search for the lowest filling of the orbitals, with its SCF unconverged (48 atoms, 4 k-points, spin-polarised, light settings): 13 min on 4 vCPUs (Intel Xeon).", "PBEsol+U relaxation (48 atoms, 8 k-points, spin-polarised, 10 steps): 7.6 min on 16 vCPUs (AMD EPYC).", "PBEsol+U single point with band energies, 2 runs (48 atoms, 40 k-points, spin-polarised): 3.2 min (bands at 5 k-points) and 17 min (bands at 36 k-points) on 16 vCPUs.", "PBEsol+U DFPT permittivity and Born charges with their ground state (48 atoms, 20 k-points, 80-point k-mesh for the field's response in a reduced basis, spin-polarised): 31 min on 32 vCPUs (Intel Xeon).", "phono3py and FourPhonon, phonon Boltzmann transport with three-phonon scattering and randomly sampled four-phonon processes, after a fit of force constants to given forces (48 atoms, 99 three-phonon q-points): 13 min on 16 vCPUs (AMD EPYC).", "Together these used 1234 vCPU-hours."]}}